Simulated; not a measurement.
{"formula": "Hf2GaSi", "space_group": "P2_1/m", "property": "Bader charges", "method": {"name": "r²SCAN, with Bader's analysis of the density", "program": "our DFT code", "known_error": "In our tests on over 100 crystals, our DFT code's and VASP's mean charges of an element differed by 0.01 e in the median, and by about 0.3 e at most, in perchlorates, where our DFT code's match a calculation with all the electrons."}, "notes": ["A Bader charge is not an oxidation state: in a salt it's usually smaller, and in an alloy it also counts how the atoms share the space.", "Our own script averages the atoms' charges, and gives any maximum of the density on a bond between two like atoms of a non-metal or metalloid to those atoms.", "Electrons between the atoms, as in an electride, count as an atom's unless the density has a maximum there.", "The values leave out spin–orbit coupling."], "values": {"mean_charges_e": {"Hf": 1.37, "Ga": -1.17, "Si": -1.57}, "mean_basin_volumes_Å3": {"Hf": 15.3, "Ga": 19.4, "Si": 20.8}}, "structure": {"cell": {"a": 5.321, "b": 3.753, "c": 7.54, "beta": 110.16}, "sites": [["Hf", "2e", 0.2052, 0.25, 0.4233], ["Hf", "2e", 0.7252, 0.25, 0.9318], ["Ga", "2e", 0.6218, 0.25, 0.2909], ["Si", "2e", 0.133, 0.25, 0.7914]], "relaxed_in": "r²SCAN", "starting_structure": "a calculated one from the Alexandria database"}, "ground_state": {"method": "r²SCAN", "program": "our DFT code", "energy_above_hull_meV_per_atom": 0, "magnetic_order": "none"}, "run_times": {"this_property": ["Our DFT code, r²SCAN single point with Bader charges (8 atoms, 630 k-points): 18 s on 16 vCPUs (AMD EPYC)."]}}